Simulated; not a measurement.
{"formula": "LaIrGeN", "space_group": "P4/nmm", "property": "electric field gradients and quadrupole couplings", "method": {"name": "r²SCAN", "program": "dft", "known_error": "These runs use's own PAW data, which differ from the ground state's."}, "notes": ["The gradients are for atoms at rest. Vzz is the tensor's principal value of largest size. A coupling is the size of eQVzz/h, for the isotope's tabulated quadrupole moment Q (Stone, IAEA, INDC(NDS)-0833, 2021).", "Spin–orbit coupling is left out, which can move the gradients at and beside Ir. In our tests it moved some heavy elements' by next to nothing, and Bi's in Bi₂Se₃ by over half."], "caution": "Some of these results are doubtful; see the notes after them.", "values": {"sites": {"La": {"Vzz_1e21_V_per_m2": -17.4, "asymmetry": 0.0, "isotope": "139La", "quadrupole_coupling_size_MHz": 86.8, "highest_NQR_line_MHz": 18.6}, "Ir": {"Vzz_1e21_V_per_m2": 11.9, "asymmetry": 0.0, "Vzz_axis": "along c", "isotope": "191Ir", "quadrupole_coupling_size_MHz": 235, "highest_NQR_line_MHz": 117}, "Ge": {"Vzz_1e21_V_per_m2": -0.06, "asymmetry": 0.0, "isotope": "73Ge", "quadrupole_coupling_size_MHz": 0.265, "highest_NQR_line_MHz": 0.044}, "N": {"Vzz_1e21_V_per_m2": 0.71, "asymmetry": 0.0, "isotope": "14N", "quadrupole_coupling_size_MHz": 0.351, "highest_NQR_line_MHz": 0.263}}}, "structure": {"origin_choice": 2, "cell": {"a": 4.064, "c": 8.463}, "sites": [["La", "2c", 0.25, 0.25, 0.3431], ["Ir", "2a", 0.75, 0.25, 0], ["Ge", "2c", 0.25, 0.25, 0.8438], ["N", "2c", 0.25, 0.25, 0.6212]], "relaxed_in": "r²SCAN", "starting_structure": "a calculated one from the Alexandria database"}, "ground_state": {"method": "r²SCAN", "program": "dft", "energy_above_hull_meV_per_atom": 0, "magnetic_order": "none"}, "notes_on_the_results": {"notes": ["By Löwdin's projections in the DFT code, Ir's d orbitals hold 8.10 electrons, and dxy + dx²−y² − (dxz + dyz)/2 − dz² is −0.11, with z along the axis of Vzz. These counts move charge from anions to cations, so they compare only between sites with like neighbours, and to about 0.03 electron. A positive imbalance makes Vzz more positive, but uneven p orbitals, which aren't counted, often outweigh it.", "The gradient at Ir is less sure than the known error says.", "At La, Ge and N, a coarser mesh of k-points may change the gradient by up to a quarter, or by 0.04 × 10²¹ V/m² where it is small."]}, "run_times": {"this_property": ["r²SCAN single point with electric field gradients (8 atoms, 2,744 k-points): 92 s on 4 vCPUs (Intel Xeon).", "r²SCAN single point with electric field gradients on a coarser k-mesh as a check (8 atoms, 1,280 k-points): 52 s on 4 vCPUs (Intel Xeon).", "r²SCAN single point (8 atoms, 576 k-points): 19 s on 4 vCPUs (AMD EPYC).", "Together these used 11 vCPU-minutes."]}}